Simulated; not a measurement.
{"formula": "BaGeSi3O9", "space_group": "P-6c2", "property": "point defect", "of": {"defect": "N on O's site", "site": ["O", "6k", 0.4075, 0.2635, 0.25]}, "method": {"name": "HSE06 supercell at one k-point, with the atoms held where r²SCAN left them after a search in PBEsol, and corrected for its size", "program": "VASP 6.6.1, with our DFT code for the band gap and the permittivities, and pydefect 0.10.1 for the correction", "known_error": "Only two deep acceptors' levels were checked, which were 0.06 and 0.13 eV deeper than measured."}, "notes": ["Only the nearest neighbours are listed, so longer bonds may be left out.", "The remaining notes are on the crystal's structure and ground state.", "The gap in r²SCAN is typically 20 to 30% too narrow, by our tests."], "caution": "Some of these results are doubtful; see the notes after them.", "values": {"host_band_gap_eV": 6.0, "stable_charges": null, "transition_levels": [{"charges": "+2/0", "above_valence_band_eV": null, "below_conduction_band_eV": null}, {"charges": "0/-1", "above_valence_band_eV": 2.29, "below_conduction_band_eV": 3.71}]}, "structure": {"cell": {"a": 6.599, "c": 9.572}, "sites": [["Ba", "2a", 0, 0, 0], ["Ge", "2c", "1/3", "2/3", 0], ["Si", "6k", 0.4529, 0.039, 0.25], ["O", "6k", 0.4075, 0.2635, 0.25], ["O", "12l", 0.1013, 0.4281, 0.1097]], "relaxed_in": "r²SCAN", "starting_structure": "a calculated one from the Materials Cloud three-dimensional crystals database, as copied in the data set Massive Atomic Diversity"}, "ground_state": {"method": "r²SCAN", "program": "our DFT code", "energy_above_hull_meV_per_atom": 0, "magnetic_order": "none"}, "notes_on_the_results": {"notes": ["Charges from +3 to −1 were calculated, in a supercell of 84 atoms whose images lie 9.6 Å apart. There, at one mean-value k-point, away from Γ, VASP relaxed 17 defect structures with PBEsol, and then, with r²SCAN, the best at each charge that the defect held. A relaxation stops, often at its first step in the second functional, once it is predicted to gain under 4 meV more in the first or 8 meV in the second, and that gain is counted. One that runs out of steps may have up to 50 meV left. The size correction (after Kumagai and Oba) uses a static permittivity of 7.6 to 8.5 by axis. Of two sites it is on the one that is lowest at a charge of −1, by 0.62 eV in PBEsol. Its other charges were started only there, and on another site its levels may differ.", "VASP then ran HSE06 on five of the defect's structures and on the perfect cell, with the atoms held. Those are the states that were stable in r²SCAN or might become so, and the hybrid hasn't tested any other charge. The valence-band top is the perfect cell's highest level, moved by r²SCAN's step from its k-point to the true top, and the gap of 6.0 eV is HSE06's by our DFT code.", "The study in r²SCAN has these doubts. The closed shell at a charge of +1 came out unstable beside a stable open one, from whose structure it wasn't started. So a lower form or spin of it may have been missed, and its energy and levels aren't settled. The hybrid ran only on its structures, so a level beside a charge of +1 isn't settled here either.", "As the Fermi level rises through the gap, the defect's charge seems to go from +2 to 0, then −1. (+2/0) isn't settled, and came out 0.77 eV above the valence-band top and 5.23 eV below the conduction-band bottom. It takes more than one electron at once (negative U), and there the charge +1 lies 0.32 eV higher. (0/−1) lies 2.29 eV above the valence-band top and 3.71 eV below the conduction-band bottom.", "Counting from the valence-band top, the study from r²SCAN's energies, in the same gap, has (+2/0) at 0.70 eV; (0/−1) at 2.37 eV. Not all of that study's levels are settled.", "At a charge of −1, it has 2 Si at 1.66 Å, where O had 2 Si at 1.65 Å. At a charge of 0, with one unpaired electron and 77% of the atoms' spin on one N, it has 2 Si at 1.72 Å, where O had 2 Si at 1.65 Å. At a charge of +2, with one unpaired electron and 65% of the atoms' spin on one N, it has 1 O at 1.40 Å and 1 Si at 1.81 Å, where O had 2 Si at 1.65 Å (of which 1 Si is now 1.88 Å away), and lies 0.4 Å off the site, and 2 O atoms have moved 0.9 to 1.1 Å towards the defect's site.", "At a charge of +3, HSE06 leaves a force of 1.5 eV/Å, net of any in the perfect cell, on an atom of a localised state that misses being stable by 0.28 eV, so that state might gain up to some tenths of an eV by relaxing.", "HSE06 often makes so wide a gap too narrow, by a few tenths of an eV or, in the widest, by over 2 eV, so levels may lie further from one edge or both than is given, and one just inside the true gap may be missed."]}, "run_times": {"this_property": ["Our DFT code, r²SCAN single point (28 atoms, 48 k-points): 13 s on 4 vCPUs (AMD EPYC).", "Our DFT code, HSE06 single point with band energies (28 atoms, 18 k-points, bands at 1 k-point): 77 s on 16 vCPUs (AMD EPYC).", "Our DFT code, r²SCAN single point with band energies (28 atoms, 75 k-points, bands at 4 k-points): 19 s on 4 vCPUs (AMD EPYC).", "Our DFT code, r²SCAN DFPT Γ-point phonons, permittivity and Born charges with their ground state (28 atoms, 48 k-points, further k-points of its own for the field's response): 85 s on 16 vCPUs (AMD EPYC).", "pydefect, finite-size charge corrections, 22 runs: 2 to 3 s each on 4 vCPUs, summing to 48 s.", "Its runs, timed or not, include those on the perfect crystal, and the semilocal search for the defect's structures."]}}